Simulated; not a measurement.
{"formula": "ZrS2IBr", "space_group": "P-1", "property": "electric field gradients and quadrupole couplings", "method": {"name": "r²SCAN+rVV10", "program": "dft", "known_error": "In our tests on 74 crystals, 83 quadrupole couplings of various elements lay typically 10% from the measured ones, and within 25% four times in five, though small ones can be far off."}, "notes": ["The gradients are for atoms at rest. Vzz is the tensor's principal value of largest size. A coupling is the size of eQVzz/h, for the isotope's tabulated quadrupole moment Q (Stone, IAEA, INDC(NDS)-0833, 2021). A site's number counts its element's sites in the structure's order.", "Spin–orbit coupling is left out, which can move the gradients at and beside I. In our tests it moved some heavy elements' by next to nothing, and Bi's in Bi₂Se₃ by over half.", "The remaining notes are on the crystal's structure and ground state.", "The gap in r²SCAN+rVV10 is typically 20 to 30% too narrow, by our tests."], "caution": "Some of these results are doubtful; see the notes after them.", "values": {"sites": {"Zr": {"Vzz_1e21_V_per_m2": 1.56, "asymmetry": 0.83, "isotope": "91Zr", "quadrupole_coupling_size_MHz": 6.65, "highest_NQR_line_MHz": 1.81}, "S1": {"Vzz_1e21_V_per_m2": 21.3, "asymmetry": 0.05, "isotope": "33S", "quadrupole_coupling_size_MHz": 35.7, "highest_NQR_line_MHz": 17.9}, "S2": {"Vzz_1e21_V_per_m2": 21.2, "asymmetry": 0.02, "isotope": "33S", "quadrupole_coupling_size_MHz": 35.6, "highest_NQR_line_MHz": 17.8}, "I": {"Vzz_1e21_V_per_m2": -27.4, "asymmetry": 0.61, "isotope": "127I", "quadrupole_coupling_size_MHz": 456, "highest_NQR_line_MHz": 129}, "Br": {"Vzz_1e21_V_per_m2": -15.0, "asymmetry": 0.95, "Vzz_axis": "at 90° to its shortest bond (to Zr)", "isotope": "79Br", "quadrupole_coupling_size_MHz": 112, "highest_NQR_line_MHz": 63.7}}}, "structure": {"cell": {"a": 6.954, "b": 7.011, "c": 7.331, "alpha": 71.03, "beta": 66.93, "gamma": 61.67}, "sites": [["Zr", "2i", 0.2235, 0.1302, 0.5004], ["S", "2i", 0.407, 0.9635, 0.7996], ["S", "2i", 0.4621, 0.237, 0.616], ["I", "2i", 0.1821, 0.5767, 0.2357], ["Br", "2i", 0.0131, 0.8376, 0.7349]], "relaxed_in": "r²SCAN+rVV10", "starting_structure": "a calculated one from the Open Quantum Materials Database"}, "ground_state": {"method": "r²SCAN+rVV10", "program": "dft", "energy_above_hull_meV_per_atom": 8, "magnetic_order": "none"}, "notes_on_the_results": {"notes": ["By Löwdin's projections, Br's p orbital along the axis of Vzz holds 1.88 electrons, and the two across it 1.74 each on average. These counts move charge from anions to cations, so they compare only between sites with like neighbours, and to about 0.03 electron. In our tests an imbalance of under 0.2 electron followed the gradient poorly.", "Where the asymmetry is near 1, Vzz's sign and axis say little."]}, "run_times": {"this_property": ["r²SCAN+rVV10 single point with electric field gradients (10 atoms, 180 k-points): 25 s on 16 vCPUs (Intel Xeon).", "r²SCAN+rVV10 single point (10 atoms, 180 k-points): 18 s on 16 vCPUs (Intel Xeon).", "Together these used 11 vCPU-minutes."]}}